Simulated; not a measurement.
{"formula": "Mg30AlTiO32", "space_group": "P4/mmm", "property": "band gap", "method": {"name": "HSE06, without phonons or spin–orbit coupling", "program": "dft", "known_error": "In our tests on seven magnetic oxides of Ti or V, HSE06's gap was 0.9 to 2.2 eV wider than the measured one."}, "notes": ["Whether the gap is direct is left open, since the calculated cell is nearly 32 copies of a smaller one, whose bands it folds together.", "HSE06 can hold up moments and open a false gap in a compound that is really a metal, as many with one d electron or a mixed valence are.", "The remaining notes are on the crystal's structure and ground state.", "r²SCAN+U can choose the wrong magnetic order, or give one to a crystal that really has none."], "caution": "The crystal's structure or ground state is in some doubt; see the notes after the results.", "structure": {"cell": {"a": 8.427, "c": 8.408}, "sites": [["Mg", "1a", 0, 0, 0], ["Mg", "1b", 0, 0, 0.5], ["Mg", "2e", 0, 0.5, 0.5], ["Mg", "2f", 0, 0.5, 0], ["Mg", "4j", 0.2498, 0.2498, 0], ["Mg", "4k", 0.2507, 0.2507, 0.5], ["Mg", "8s", 0.25, 0, 0.251], ["Mg", "8t", 0.25, 0.5, 0.2527], ["Al", "1c", 0.5, 0.5, 0], ["Ti", "1d", 0.5, 0.5, 0.5], ["O", "2g", 0, 0, 0.2481], ["O", "2h", 0.5, 0.5, 0.2223], ["O", "4i", 0, 0.5, 0.2447], ["O", "4l", 0.2516, 0, 0], ["O", "4m", 0.248, 0, 0.5], ["O", "4n", 0.2622, 0.5, 0], ["O", "4o", 0.2348, 0.5, 0.5], ["O", "8r", 0.2503, 0.2503, 0.2491]], "relaxed_in": "r²SCAN+U (U = 1.4 eV on Ti)", "starting_structure": "a calculated one from the Materials Project"}, "values": {"band_gap_eV": 0.58, "gap_type": null, "least_direct_gap_eV": null, "sizes_of_the_largest_moments_within_atomic_spheres_μB": {"Ti": 1.75}}, "ground_state": {"method": "r²SCAN+U", "program": "dft", "energy_above_hull_meV_per_atom": 47, "band_gap_eV": 0.28, "magnetic_order": "ferromagnetic", "kind_of_order_is_decided_in_this_method": false}, "notes_on_the_results": {"notes": ["The remaining notes are on the crystal's structure and ground state.", "The lowest calculated mixture of competing phases rests on the fitted energy of Ti, with which that metal's compounds are usually off by 0.1 eV for each of its atoms, and seldom by over 0.3. Alloys and other metal-rich compounds of Ti are left out in r²SCAN+U, and one of them might lower the mixture.", "The magnetic order is undecided, since the lowest states are too close to rank with confidence. The spins lie 8.4 Å or more apart and hardly couple, so they would be paramagnetic at all but the lowest temperatures.", "The gap depends on the order: in r²SCAN+U and on the same k-points, another state, with opposed spins and no net moment, has a gap that is 0.06 eV wider."]}, "run_times": {"this_property": ["HSE06 single point with band energies, 2 runs (64 atoms, 8 k-points, spin-polarised): 66 s (bands at 2 k-points) and 85 s (bands at 3 k-points) on 32 vCPUs (Intel Xeon).", "PBEsol+U single point (64 atoms, 4 k-points, spin-polarised): 27 s on 4 vCPUs (Intel Xeon).", "HSE06 single point (64 atoms, 8 k-points, spin-polarised): 30 s on 16 vCPUs (AMD EPYC).", "Together these used 90 vCPU-minutes."]}}